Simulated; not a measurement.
{"formula": "Ca2Au6Sn", "space_group": "P-3m1", "property": "band gap", "method": {"name": "HSE06, without phonons or spin–orbit coupling", "program": "dft", "known_error": "In our tests HSE06 closed several narrow gaps, of up to 0.3 eV, and an optical one of 0.75 eV. A zero can also be false where the real crystal has a lower symmetry."}, "values": {"band_gap_eV": 0.0, "band_gap_with_spin_orbit_eV": null}, "structure": {"cell": {"a": 6.352, "c": 5.568}, "sites": [["Ca", "2d", "1/3", "2/3", 0.167], ["Au", "6i", 0.1871, 0.8129, 0.676], ["Sn", "1a", 0, 0, 0]], "relaxed_in": "r²SCAN", "starting_structure": "a calculated one from the Alexandria database"}, "ground_state": {"method": "r²SCAN", "program": "dft", "energy_above_hull_meV_per_atom": 6, "band_gap_eV": 0.0, "band_gap_with_spin_orbit_eV": 0.0, "magnetic_order": "none"}, "notes_on_the_results": {"notes": ["HSE06 with spin–orbit coupling wasn't run, since so plain a metal would have no gap with it either."]}, "run_times": {"this_property": ["HSE06 single point with band energies (9 atoms, 5×5×5 k-mesh, bands at 8 k-points): 41 s on 16 vCPUs (AMD EPYC)."]}}